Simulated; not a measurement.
{"material": "VB on Cd₂SeTe(001)", "family": "metallic compounds on III–V and II–VI semiconductors", "design": {"semiconductor": "Cd2SeTe", "face": "(001)", "contact": "VB"}, "name": "VB on Cd₂SeTe(001)", "semiconductor": "Cd2SeTe", "semiconductor_face": "(001)", "contact": "VB", "contact_structure": "relaxed from COD 2107291", "contact_space_group": "Cmcm", "spin": "none, so any magnetic order is left out", "terminating_element": null, "segregated_element": null, "method": "Periodic cells of alternating semiconductor and contact, each with two interfaces and its own orientation of the contact, which takes the strain. The learned potential PET-MAD chose each cell's endings and arrangement. Our DFT code then relaxed all but the semiconductor's middle in r²SCAN (PAW, 480 eV). A barrier joins r²SCAN's Fermi level to the bulk's HSE06 band edges through the electrostatic potential in that middle, with spin–orbit coupling in the valence edge. It and the interface energy are means of the cell's two interfaces. The interface energy is against the bulk semiconductor and the strained contact, whose strain energy is the learned potential's, at the chemical potentials given, which are in the middle of any range that is left free, and against the pure element for any added atoms. That with no reservoir has each cell at the potentials that favour it least, of those that the two crystals allow with the difference between the two mixed elements held as given. A relaxation has settled once its forces are under 0.12 eV/Å and the next step promises under 0.03 eV, or once they are under 0.35 eV/Å and two steps have gained under 0.03 eV.", "check_against_measurements": {"summary": "This method failed its comparison with measurements on such contacts. Against 47 published barriers of cleanly laid contacts on III–V crystals, nearly all pure metals and two on an antimony-covered face, it was 0.30 eV off (root mean square), and 0.19 eV too low on average. The difference between two contacts on one crystal was 0.22 eV off, which is worse than the 0.17 eV of predicting none, though the difference between two semiconductors under one metal did beat that. These compounds, the ordered alloys and interface energies are unchecked. So these values are this method's, and aren't known to be a real contact's.", "properties": {}}, "notes": ["with one cell, the barrier is that of the arrangement found, and another search could give a different one", "every interface is clean and at 0 K; the search lets the outer 3 to 4 Å of each crystal mix, which for a reactive metal can take up most or all of the contact, as that may be only 11 Å thick", "the search is short and can miss the lowest arrangement, and the barriers have no image lowering or band bending", "the k-mesh is shifted to leave out the zone's centre, so states at a band's very edge aren't sampled; a negative barrier means that the Fermi level lies in the band, and its size is rough", "VASP supplied the band edges' small steps from the k-mesh to the true extrema, and the spin–orbit shift", "the two mixed elements' chemical potentials differ as the energies of formation of CdSe and CdTe do, or as nearly as the contact allows", "Cd₂SeTe is an ordered crystal, which stands for the alloy with equal parts", "a parent compound's calculated gap is 0.2 to 0.4 eV too narrow, so this crystal's is probably narrower than the real alloy's", "the comparison with measurements above has no II–VI crystal; in a separate one, electron barriers on ZnS, ZnTe and CdTe were nearly 0.4 eV too low"], "caution": "Some of these results are doubtful; see the notes after them.", "electron_barrier_eV": -0.1, "hole_barrier_eV": 1.19, "hse06_band_gap_eV": 1.1, "interface_energy_J_per_m2": 2.11, "interface_energy_with_no_reservoir_J_per_m2": 2.54, "values_are": "means over the cells", "cells_without_a_result": 0, "barrier_standard_error_eV": 0.4, "barrier_standard_error_is": "from the difference between a cell's two interfaces", "chemical_potentials_against_the_elements_eV": {"Cd": -0.55, "Se": -0.95, "Te": -0.55, "V": -0.92, "B": -0.92}, "cells": [{"contact_face": "(010)", "contact_strains_percent": [1.4, -1.0], "area_angstrom2": 81.0, "formula": "B72Cd31Se22Te17V72", "electron_barrier_eV": -0.1, "hole_barrier_eV": 1.19, "interface_energy_J_per_m2": 2.11, "rough_electron_barriers_at_the_semiconductors_upper_and_lower_faces_from_the_field_in_its_middle_eV": [-0.5, 0.3], "k_mesh": [4, 4, 1], "largest_force_eV_per_angstrom": 0.1, "relaxation_settled": true, "thickest_mixed_layer_angstrom": 0.0, "contact_atoms": 144, "contact_atoms_over_3.6_angstrom_from_the_semiconductors": 105, "structure_from_the_learned_potential": {"lattice_angstrom": [[9.0, 0.0, 0.0], [0.0, 9.002, 0.0], [2.15, 3.006, 43.826]], "species": ["V", "V", "V", "V", "V", "V", "V", "V", "V", "B", "B", "B", "B", "B", "B", "B", "B", "B", "B", "B", "B", "B", "B", "B", "B", "B", "B", "V", "V", "V", "V", "V", "V", "V", "V", "V", "Se", "Se", "Se", "Se", "Se", "Cd", "Cd", "Cd", "Te", "Te", "Te", "Te", "Cd", "Cd", "Cd", "Cd", "Se", "Se", "Se", "Se", "Cd", "Cd", "Cd", "Cd", "Te", "Te", "Te", "Te", "Cd", "Cd", "Cd", "Cd", "Se", "Se", "Se", "Se", "Cd", "Cd", "Cd", "Cd", "Te", "Te", "Te", "Te", "Cd", "Cd", "Cd", "Cd", "Se", "Se", "Se", "Se", "Cd", "Cd", "Cd", "Cd", "Te", "Te", "Te", "Te", "Cd", "Cd", "Cd", "Cd", "Se", "Se", "Se", "Se", "Te", "Se", "V", "V", "V", "V", "V", "V", "V", "V", "V", "B", "B", "B", "B", "B", "B", "B", "B", "B", "B", "B", "B", "B", "B", "B", "B", "B", "B", "V", "V", "V", "V", "V", "V", "V", "V", "V", "V", "V", "V", "V", "V", "V", "V", "V", "V", "B", "B", "B", "B", "B", "B", "B", "B", "B", "B", "B", "B", "B", "B", "B", "B", "B", "B", "V", "V", "V", "V", "V", "V", "V", "V", "V", "V", "V", "V", "V", "V", "V", "V", "V", "V", "B", "B", "B", "B", "B", "B", "B", "B", "B", "B", "B", "B", "B", "B", "B", "B", "B", "B", "V", "V", "V", "V", "V", "V", "V", "V", "V"], "cartesian_positions_angstrom": [[1.563, 5.226, -18.326], [1.563, 8.259, -18.327], [7.561, 2.242, -18.305], [7.562, 8.242, -18.293], [7.562, 5.244, -18.293], [4.575, 8.245, -18.279], [4.575, 5.242, -18.279], [1.567, 2.242, -18.279], [4.577, 2.242, -18.272], [3.074, 6.742, -17.651], [0.052, 6.742, -17.644], [0.073, 3.739, -17.604], [0.074, 0.743, -17.604], [3.06, 0.739, -17.592], [3.06, 3.744, -17.592], [6.072, 6.742, -17.567], [6.068, 3.733, -17.558], [6.068, 0.751, -17.558], [1.556, 6.744, -16.811], [7.579, 3.748, -16.722], [7.58, 0.739, -16.721], [4.563, 0.731, -16.675], [4.563, 3.755, -16.674], [4.555, 6.744, -16.617], [7.59, 6.744, -16.619], [1.558, 0.757, -16.606], [1.558, 3.728, -16.604], [2.999, 8.201, -15.981], [3.001, 5.287, -15.981], [0.111, 5.264, -15.96], [0.116, 8.222, -15.959], [3.083, 2.244, -15.94], [9.005, 2.242, -15.925], [6.103, 5.247, -15.876], [6.104, 8.24, -15.876], [6.142, 2.243, -15.811], [4.35, 3.951, -14.422], [4.354, 0.542, -14.423], [1.601, 6.742, -14.35], [7.758, 0.545, -14.302], [7.751, 3.934, -14.306], [6.168, 6.742, -13.347], [7.015, 2.249, -11.779], [1.96, 6.744, -11.652], [4.403, 2.254, -11.119], [0.57, 2.249, -10.963], [4.544, 6.752, -10.936], [8.374, 6.753, -10.927], [8.969, 4.446, -9.288], [8.964, 0.058, -9.284], [4.506, 0.127, -9.279], [4.512, 4.378, -9.274], [6.729, 9.019, -7.792], [6.736, 4.483, -7.792], [2.245, -0.018, -7.82], [2.248, 4.519, -7.82], [6.75, 6.751, -6.324], [6.75, 2.25, -6.324], [2.25, 6.751, -6.324], [2.25, 2.25, -6.324], [0.0, 6.751, -4.631], [0.0, 2.25, -4.631], [4.5, 6.751, -4.631], [4.5, 2.25, -4.631], [0.0, 0.0, -2.94], [0.0, 4.501, -2.94], [4.5, 0.0, -2.94], [4.5, 4.501, -2.94], [6.75, 9.002, -1.47], [6.75, 4.501, -1.47], [2.25, 0.0, -1.47], [2.25, 4.501, -1.47], [6.75, 6.751, 0.0], [6.75, 2.25, 0.0], [2.25, 6.751, 0.0], [2.25, 2.25, 0.0], [0.0, 6.751, 1.693], [0.0, 2.25, 1.693], [4.5, 6.751, 1.693], [4.5, 2.25, 1.693], [0.0, 0.0, 3.384], [0.0, 4.501, 3.384], [4.5, 0.0, 3.384], [4.5, 4.501, 3.384], [6.75, 9.002, 4.854], [6.75, 4.501, 4.854], [2.25, 0.0, 4.854], [2.25, 4.501, 4.854], [6.75, 6.751, 6.324], [6.75, 2.25, 6.324], [2.25, 6.751, 6.324], [2.25, 2.25, 6.324], [0.028, 6.744, 8.019], [0.026, 2.244, 8.172], [4.464, 6.744, 8.01], [4.507, 2.246, 8.048], [4.843, 4.563, 9.684], [4.837, 8.927, 9.682], [0.036, 8.908, 9.819], [0.039, 4.58, 9.819], [6.849, 5.115, 11.321], [6.845, 8.378, 11.321], [2.117, 5.018, 11.732], [2.124, 8.474, 11.731], [4.931, 2.248, 11.8], [8.483, 2.246, 12.067], [6.731, 6.746, 13.341], [6.726, 3.738, 13.427], [6.726, 0.755, 13.427], [0.873, 6.746, 13.453], [3.559, 6.746, 13.469], [3.627, 3.787, 13.548], [3.627, 0.708, 13.547], [0.789, 0.722, 13.562], [0.787, 3.77, 13.566], [5.182, 8.217, 14.137], [5.181, 5.278, 14.139], [8.249, 8.219, 14.157], [8.249, 5.275, 14.159], [2.213, 2.247, 14.244], [5.195, 2.247, 14.28], [8.236, 2.246, 14.29], [2.216, 8.222, 14.363], [2.216, 5.274, 14.365], [6.714, 8.24, 15.078], [6.714, 5.255, 15.08], [6.714, 2.247, 15.15], [3.705, 2.248, 15.19], [3.725, 5.271, 15.196], [3.726, 8.226, 15.194], [0.706, 8.225, 15.194], [0.706, 5.271, 15.196], [0.725, 2.247, 15.207], [5.232, 6.749, 15.824], [8.202, 6.748, 15.828], [5.224, 0.733, 15.842], [5.224, 3.762, 15.842], [8.208, 0.731, 15.848], [8.208, 3.763, 15.848], [2.217, 0.747, 15.907], [2.216, 3.748, 15.908], [2.217, 6.749, 15.933], [6.716, 2.247, 17.504], [6.716, 8.244, 17.49], [6.716, 5.252, 17.49], [3.721, 2.247, 17.523], [3.722, 8.246, 17.526], [3.722, 5.25, 17.526], [0.711, 2.247, 17.526], [0.71, 8.246, 17.527], [0.71, 5.25, 17.528], [5.218, 0.745, 18.184], [5.22, 6.747, 18.184], [5.218, 3.748, 18.185], [2.216, 0.745, 18.206], [2.216, 6.747, 18.215], [2.216, 3.748, 18.207], [8.213, 0.745, 18.187], [8.212, 6.747, 18.186], [8.213, 3.748, 18.187], [6.716, 0.744, 19.186], [6.716, 6.748, 19.186], [6.716, 3.751, 19.186], [3.719, 0.747, 19.2], [3.72, 6.748, 19.203], [3.719, 3.748, 19.2], [0.712, 0.747, 19.201], [0.711, 6.748, 19.204], [0.712, 3.748, 19.201], [5.221, 8.248, 19.872], [5.221, 5.248, 19.873], [5.221, 2.248, 19.872], [2.217, 8.249, 19.879], [2.217, 5.248, 19.88], [2.217, 2.248, 19.876], [8.213, 8.248, 19.873], [8.213, 5.248, 19.874], [8.213, 2.248, 19.873], [6.718, 0.747, 21.522], [6.717, 6.748, 21.523], [6.717, 3.748, 21.523], [3.719, 0.747, 21.521], [3.719, 6.747, 21.524], [3.719, 3.749, 21.524], [0.713, 0.747, 21.524], [0.713, 6.748, 21.524], [0.714, 3.748, 21.524], [5.219, 8.245, 22.199], [5.218, 5.247, 22.204], [5.219, 2.25, 22.199], [2.215, 8.246, 22.198], [2.216, 5.248, 22.201], [2.215, 2.249, 22.197], [8.215, 8.248, 22.204], [8.215, 5.247, 22.206], [8.215, 2.247, 22.204], [6.717, 8.247, 23.208], [6.716, 5.248, 23.211], [6.717, 2.249, 23.208], [3.717, 8.248, 23.196], [3.717, 5.248, 23.206], [3.717, 2.248, 23.196], [0.714, 8.248, 23.204], [0.715, 5.248, 23.203], [0.714, 2.249, 23.204], [5.22, 6.746, 23.888], [5.22, 3.751, 23.888], [5.221, 0.747, 23.87], [2.216, 6.747, 23.878], [2.216, 3.75, 23.878], [2.214, 0.748, 23.866], [8.217, 6.749, 23.888], [8.217, 3.747, 23.888], [8.217, 0.748, 23.892]]}, "structure_relaxed_in_r2scan": {"lattice_angstrom": [[9.0, 0.0, 0.0], [0.0, 9.002, 0.0], [2.152, 3.005, 43.844]], "species": ["V", "V", "V", "V", "V", "V", "V", "V", "V", "B", "B", "B", "B", "B", "B", "B", "B", "B", "B", "B", "B", "B", "B", "B", "B", "B", "B", "V", "V", "V", "V", "V", "V", "V", "V", "V", "Se", "Se", "Se", "Se", "Se", "Cd", "Cd", "Cd", "Te", "Te", "Te", "Te", "Cd", "Cd", "Cd", "Cd", "Se", "Se", "Se", "Se", "Cd", "Cd", "Cd", "Cd", "Te", "Te", "Te", "Te", "Cd", "Cd", "Cd", "Cd", "Se", "Se", "Se", "Se", "Cd", "Cd", "Cd", "Cd", "Te", "Te", "Te", "Te", "Cd", "Cd", "Cd", "Cd", "Se", "Se", "Se", "Se", "Cd", "Cd", "Cd", "Cd", "Te", "Te", "Te", "Te", "Cd", "Cd", "Cd", "Cd", "Se", "Se", "Se", "Se", "Te", "Se", "V", "V", "V", "V", "V", "V", "V", "V", "V", "B", "B", "B", "B", "B", "B", "B", "B", "B", "B", "B", "B", "B", "B", "B", "B", "B", "B", "V", "V", "V", "V", "V", "V", "V", "V", "V", "V", "V", "V", "V", "V", "V", "V", "V", "V", "B", "B", "B", "B", "B", "B", "B", "B", "B", "B", "B", "B", "B", "B", "B", "B", "B", "B", "V", "V", "V", "V", "V", "V", "V", "V", "V", "V", "V", "V", "V", "V", "V", "V", "V", "V", "B", "B", "B", "B", "B", "B", "B", "B", "B", "B", "B", "B", "B", "B", "B", "B", "B", "B", "V", "V", "V", "V", "V", "V", "V", "V", "V"], "cartesian_positions_angstrom": [[1.56, 5.224, -18.342], [1.56, 8.262, -18.342], [7.563, 2.242, -18.342], [7.558, 8.241, -18.306], [7.558, 5.245, -18.307], [4.575, 8.244, -18.302], [4.575, 5.242, -18.302], [1.57, 2.242, -18.29], [4.574, 2.242, -18.318], [3.072, 6.744, -17.66], [0.05, 6.743, -17.648], [0.072, 3.737, -17.614], [0.072, 0.748, -17.614], [3.062, 0.747, -17.604], [3.062, 3.739, -17.605], [6.067, 6.742, -17.552], [6.067, 3.734, -17.622], [6.067, 0.751, -17.621], [1.553, 6.743, -16.801], [7.569, 3.744, -16.753], [7.569, 0.742, -16.753], [4.575, 0.745, -16.717], [4.575, 3.739, -16.718], [4.552, 6.744, -16.632], [7.582, 6.742, -16.621], [1.557, 0.755, -16.629], [1.558, 3.731, -16.63], [3.001, 8.212, -15.977], [3.003, 5.275, -15.978], [0.109, 5.262, -15.945], [0.11, 8.225, -15.945], [3.129, 2.244, -15.931], [8.937, 2.242, -15.899], [6.082, 5.188, -15.88], [6.084, 8.297, -15.881], [6.16, 2.242, -15.873], [4.307, 3.989, -14.356], [4.315, 0.5, -14.363], [1.596, 6.743, -14.37], [7.752, 0.522, -14.271], [7.748, 3.958, -14.272], [6.071, 6.744, -13.442], [7.005, 2.252, -11.812], [1.976, 6.746, -11.672], [4.393, 2.249, -11.051], [0.565, 2.249, -10.943], [4.574, 6.75, -10.918], [8.398, 6.75, -10.891], [8.988, 4.45, -9.273], [8.987, 0.049, -9.273], [4.523, 0.112, -9.245], [4.524, 4.386, -9.246], [6.753, 9.019, -7.762], [6.754, 4.483, -7.762], [2.257, -0.018, -7.787], [2.258, 4.519, -7.787], [6.75, 6.751, -6.324], [6.75, 2.25, -6.324], [2.25, 6.751, -6.324], [2.25, 2.25, -6.324], [0.0, 6.751, -4.631], [0.0, 2.25, -4.631], [4.5, 6.751, -4.631], [4.5, 2.25, -4.631], [0.0, 0.0, -2.94], [0.0, 4.501, -2.94], [4.5, 0.0, -2.94], [4.5, 4.501, -2.94], [6.75, 9.002, -1.47], [6.75, 4.501, -1.47], [2.25, 0.0, -1.47], [2.25, 4.501, -1.47], [6.75, 6.751, 0.0], [6.75, 2.25, 0.0], [2.25, 6.751, 0.0], [2.25, 2.25, 0.0], [0.0, 6.751, 1.693], [0.0, 2.25, 1.693], [4.5, 6.751, 1.693], [4.5, 2.25, 1.693], [0.0, 0.0, 3.384], [0.0, 4.501, 3.384], [4.5, 0.0, 3.384], [4.5, 4.501, 3.384], [6.75, 9.002, 4.854], [6.75, 4.501, 4.854], [2.25, 0.0, 4.854], [2.25, 4.501, 4.854], [6.75, 6.751, 6.324], [6.75, 2.25, 6.324], [2.25, 6.751, 6.324], [2.25, 2.25, 6.324], [0.025, 6.748, 8.026], [0.022, 2.248, 8.116], [4.466, 6.749, 8.018], [4.492, 2.249, 8.022], [4.762, 4.556, 9.721], [4.765, 8.941, 9.721], [0.056, 8.945, 9.825], [0.055, 4.552, 9.826], [6.837, 5.105, 11.324], [6.84, 8.39, 11.324], [2.124, 4.993, 11.729], [2.123, 8.503, 11.729], [4.929, 2.245, 11.797], [8.513, 2.248, 12.029], [6.723, 6.747, 13.335], [6.736, 3.716, 13.434], [6.737, 0.777, 13.435], [0.882, 6.748, 13.431], [3.581, 6.746, 13.482], [3.635, 3.784, 13.537], [3.634, 0.711, 13.539], [0.781, 0.727, 13.551], [0.781, 3.766, 13.552], [5.189, 8.227, 14.17], [5.189, 5.268, 14.17], [8.252, 8.228, 14.184], [8.251, 5.267, 14.185], [2.217, 2.247, 14.271], [5.208, 2.246, 14.297], [8.232, 2.247, 14.315], [2.221, 8.229, 14.346], [2.221, 5.266, 14.346], [6.718, 8.242, 15.093], [6.718, 5.253, 15.094], [6.717, 2.246, 15.196], [3.714, 2.246, 15.199], [3.732, 5.26, 15.198], [3.732, 8.235, 15.197], [0.712, 8.23, 15.196], [0.712, 5.266, 15.196], [0.724, 2.246, 15.217], [5.235, 6.747, 15.835], [8.207, 6.748, 15.836], [5.23, 0.733, 15.864], [5.23, 3.76, 15.863], [8.208, 0.732, 15.871], [8.207, 3.762, 15.871], [2.219, 0.75, 15.905], [2.219, 3.743, 15.905], [2.224, 6.748, 15.92], [6.72, 2.247, 17.53], [6.72, 8.247, 17.502], [6.719, 5.248, 17.503], [3.723, 2.246, 17.53], [3.726, 8.246, 17.527], [3.726, 5.249, 17.528], [0.716, 2.247, 17.535], [0.712, 8.246, 17.531], [0.713, 5.249, 17.53], [5.221, 0.744, 18.197], [5.22, 6.748, 18.189], [5.222, 3.749, 18.196], [2.219, 0.744, 18.21], [2.22, 6.748, 18.213], [2.22, 3.749, 18.209], [8.217, 0.744, 18.199], [8.217, 6.746, 18.191], [8.217, 3.75, 18.2], [6.719, 0.742, 19.198], [6.719, 6.747, 19.194], [6.719, 3.751, 19.198], [3.721, 0.745, 19.207], [3.722, 6.747, 19.206], [3.721, 3.748, 19.207], [0.717, 0.745, 19.209], [0.716, 6.747, 19.206], [0.716, 3.748, 19.208], [5.221, 8.246, 19.878], [5.222, 5.249, 19.877], [5.222, 2.246, 19.88], [2.22, 8.248, 19.885], [2.219, 5.247, 19.884], [2.219, 2.246, 19.88], [8.217, 8.244, 19.879], [8.217, 5.25, 19.881], [8.214, 2.248, 19.881], [6.718, 0.746, 21.525], [6.72, 6.748, 21.522], [6.72, 3.746, 21.523], [3.72, 0.746, 21.522], [3.72, 6.746, 21.524], [3.72, 3.749, 21.525], [0.717, 0.746, 21.529], [0.715, 6.748, 21.522], [0.715, 3.746, 21.525], [5.22, 8.245, 22.2], [5.218, 5.247, 22.201], [5.22, 2.249, 22.201], [2.217, 8.246, 22.199], [2.219, 5.247, 22.2], [2.217, 2.248, 22.198], [8.218, 8.249, 22.203], [8.217, 5.248, 22.201], [8.218, 2.244, 22.203], [6.718, 8.248, 23.209], [6.719, 5.246, 23.204], [6.718, 2.247, 23.208], [3.719, 8.246, 23.199], [3.719, 5.248, 23.21], [3.719, 2.247, 23.199], [0.717, 8.247, 23.207], [0.717, 5.248, 23.198], [0.718, 2.246, 23.207], [5.22, 6.747, 23.886], [5.218, 3.748, 23.886], [5.219, 0.746, 23.873], [2.219, 6.748, 23.881], [2.22, 3.747, 23.88], [2.217, 0.746, 23.872], [8.217, 6.746, 23.876], [8.218, 3.748, 23.876], [8.216, 0.747, 23.896]]}}], "notes_on_the_results": {"notes": ["in cell 1 the two interfaces together are rich in the semiconductor's anions, as the search could choose among a face's endings and add atoms; a real contact with fewer to draw on could have another barrier", "at electron barriers under 0.14 eV the Fermi level is inside r²SCAN's own conduction band, whose electrons may hold the barrier up", "the search could add or remove atoms at the chemical potentials given, as if from a reservoir, and the interface energy includes what that gained; had the two crystals been their only source, with pure elements left over or the alloy's proportions shifted, the same cells would give 2.54 J/m², or less if those elements reacted in turn", "along (001) this ordered alloy is a stack of pure planes, and the search tried only three of each face's four endings, so which parent compound's layer meets the contact, and a surplus of up to a plane, may come from that limit or from only a slight preference"]}, "run_times": ["structure search with the learned potential PET-MAD, 4 runs (118 to 214 atoms): 544 to 888 s each on 16 vCPUs (AMD EPYC, Intel Xeon).", "r²SCAN relaxation in our DFT code (214 atoms): 543 s on 16 vCPUs (Intel Xeon).", "r²SCAN single point in our DFT code (214 atoms): 754 s on 60 vCPUs (AMD EPYC)."]}